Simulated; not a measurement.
{"material": "amorphous SiO₂/largely crystalline HfO₂ with an oxide layer of 75% Ta and 25% Al", "family": "dipole layers between amorphous silica and largely crystalline hafnia", "design": {"dopant": "Al", "codopant": "Ta", "share": 75}, "added_cations_1e14_per_cm2": {"Al": 1.81, "Ta": 5.44}, "method": "Learned potentials made this structure. NEP89 quenched the two films, and PET-MAD relaxed them, and then, with every mass set to 25 u, melted the middle of the stack at 5000 K, held it at 3200 K for 4.5 ps, cooled it to 1400 K in 9 ps and then to 100 K, and relaxed it. r²SCAN at 500 eV (PAW, Γ point, dipole correction) then relaxed it for up to 12 steps, towards 0.12 eV/Å. Atoms tagged 0 stayed where the potentials put them, and those tagged 2 moved as one body. The undoped stacks' and crystalline oxides' values were calculated beforehand in the DFT code, with the same PAW files. A threshold shift is the vacuum step of a blank, which is the same stack with a layer of HfO₂, less this stack's.", "check_against_measurements": "This method missed its check: for six elements, differences between mean shifts were 0.32 V off, where 0.25 was allowed and predicting no change gives 0.44. That supports a large change's direction, and not its size. The other quantities are unchecked. Measured with Al alone, in other stacks: +40 mV for each 10¹⁴/cm² (Suarez-Segovia et al., IEEE Electron Device Letters), and +0.12 V for 0.56 nm of its oxide (Zheng et al., IEEE Transactions on Electron Devices, 2022).", "limits": "There is no silicon channel, gate metal or fixed charge, and the layer was put at the interface by hand. The potentials have no explicit long-range electrostatics. PET-MAD's energies favour large dipoles more than r²SCAN's do, so it probably exaggerates differences between layers. The slab's free faces can set its gap. The melt's height is fixed by an assumed volume for each oxide, which the added thickness mostly repeats.", "note": "This is one small glass. Its step scatters from glass to glass by 0.6 to 1.2 V, depending on the layer, so only the mean of many is a prediction. A state's shares are as the DFT code divides it among the atoms, and another division would give other shares.", "zero_of_the_shifts": "The blank only adds HfO₂ to HfO₂, which should shift nothing, yet its vacuum step lies 0.26 ± 0.05 V from that of the stack with no layer, for an unknown cause. So the zero of these shifts is unsure by about that much, and those from the blank were mostly more negative than the measured ones.", "threshold_shift_of_all_cells_V": {"mean": 0.017, "standard_error": 0.079, "cells": 126, "mean_from_the_stack_with_no_layer": 0.278}, "r2SCAN": {"vacuum_step_hafnia_less_silica_eV": -2.14, "slab_gap_eV": 3.56, "highest_filled_state_shares": {"O": 0.96, "Si": 0.02, "Hf": 0.0, "Al": 0.0, "Ta": 0.01}, "lowest_empty_state_shares": {"O": 0.33, "Si": 0.0, "Hf": 0.1, "Al": 0.0, "Ta": 0.57}, "threshold_shift_V": 0.48, "largest_force_left_eV_per_angstrom": 0.108, "dopants": {"Al": {"effective_coordination_number": 3.92, "oxygen_bond_angstrom": 1.773, "share_of_its_oxygens_on_Si": 0.56, "share_of_its_oxygens_on_Hf": 0.0}, "Ta": {"effective_coordination_number": 4.9, "oxygen_bond_angstrom": 1.936, "share_of_its_oxygens_on_Si": 0.08, "share_of_its_oxygens_on_Hf": 0.65}}, "Si_O_Si_bridges": 45, "oxygens_on_one_Si": 6, "O_O_bonds": 0}, "structure_from_the_learned_potentials": {"cell_angstrom": [10.5, 10.5, 30.0], "elements": "O O O O O O Si O O O O Si O Si O O O O O O Si Si O O O Si O O Si Si O O Si O O O Si Si O O O Si O Si O Si O O O O O Si Si Si O O Si Si O Si O Si O Si O O O Si O O O Si O Hf Hf O O Hf O Hf Hf O O Hf O O Hf O O O O O Hf Hf Hf O O O O O O Hf O Hf O O O Hf O Hf O Hf Hf Hf O O Hf O O O O O O Hf O O O O O O O O Hf O O O Hf Hf O O Hf Hf O O Al Ta Ta O O O O O Ta O O O O O Ta O Ta O O Al O O O O O Ta", "tags": "01110010100100101010101110010100001011001011010001100111001001001101110112221122112222222111111122212222122211122111112121111222112112212122211111111111111111111111111111", "positions_angstrom": [[5.513, 0.102, 5.794], [9.661, 0.57, 10.029], [1.671, 7.513, 11.079], [6.306, 6.954, 10.469], [1.048, 9.253, 6.558], [4.401, 6.578, 8.683], [4.335, 3.537, 9.911], [0.268, 1.223, 5.753], [5.515, 0.489, 12.951], [9.171, 1.807, 7.739], [7.974, 6.078, 5.625], [5.005, 3.539, 12.206], [6.774, 4.021, 6.604], [9.333, 6.546, 8.367], [8.102, 0.409, 12.184], [2.059, 8.61, 8.872], [9.435, 8.753, 11.413], [5.366, 3.629, 8.685], [9.387, 6.556, 9.988], [2.837, 3.448, 9.245], [5.15, 7.657, 9.589], [8.251, 4.642, 6.404], [1.477, 4.838, 11.083], [7.269, 5.086, 14.848], [4.692, 2.379, 11.041], [6.03, 10.327, 8.809], [4.247, 4.987, 6.641], [6.331, 0.11, 10.346], [10.263, 1.562, 8.892], [2.507, 8.708, 10.402], [8.074, 7.434, 7.812], [4.642, 2.486, 6.386], [9.298, 1.867, 6.119], [9.106, 3.44, 5.682], [0.196, 0.37, 12.436], [2.879, 0.58, 6.293], [6.58, 10.388, 11.951], [1.547, 6.186, 11.978], [4.71, 0.629, 8.268], [7.489, 8.835, 5.698], [6.484, 3.6, 12.844], [4.408, 0.924, 6.678], [2.661, 0.763, 13.308], [1.733, 0.772, 12.053], [7.22, 0.104, 7.755], [3.958, 7.144, 13.683], [5.75, 8.758, 8.571], [9.016, 5.047, 7.793], [2.831, 7.26, 6.737], [1.744, 2.252, 11.394], [2.191, 10.174, 10.93], [1.318, 0.357, 6.674], [1.547, 7.996, 7.464], [1.561, 3.408, 10.305], [2.673, 6.25, 13.121], [10.464, 6.415, 12.496], [7.268, 7.373, 6.379], [4.265, 6.544, 7.061], [6.65, 8.788, 12.251], [5.257, 3.793, 7.072], [1.049, 0.831, 8.211], [6.498, 7.222, 12.052], [5.643, 7.14, 6.418], [7.098, 10.354, 6.143], [4.543, 4.701, 11.071], [4.09, 8.384, 10.565], [0.276, 7.023, 7.747], [9.474, 10.409, 11.507], [5.364, 6.58, 12.975], [0.222, 3.018, 9.475], [8.124, 0.929, 5.481], [9.391, 7.15, 11.486], [3.638, 7.382, 18.474], [0.443, 1.908, 24.088], [0.443, 7.162, 24.086], [5.696, 3.061, 24.51], [9.339, 7.291, 20.685], [5.664, 3.547, 19.37], [9.197, 8.312, 24.511], [9.194, 9.748, 22.982], [0.497, 1.095, 20.393], [9.125, 10.015, 20.869], [2.188, 8.31, 24.512], [7.443, 7.164, 24.091], [7.443, 0.658, 22.502], [3.942, 0.658, 22.5], [2.193, 4.497, 22.99], [5.694, 8.312, 24.519], [9.194, 5.87, 24.46], [5.641, 4.846, 20.906], [5.873, 10.002, 20.724], [4.038, 4.768, 18.808], [5.872, 8.854, 18.882], [3.51, 6.03, 16.869], [7.467, 0.855, 20.417], [8.072, 10.405, 15.862], [7.447, 3.384, 22.695], [3.943, 5.91, 22.504], [0.446, 5.901, 22.507], [1.782, 7.072, 16.256], [0.445, 3.375, 22.697], [3.943, 7.16, 24.091], [5.69, 0.62, 24.456], [2.192, 9.745, 22.981], [7.14, 2.21, 18.814], [0.443, 8.625, 22.688], [2.196, 5.868, 24.461], [5.695, 4.501, 22.985], [5.676, 0.32, 17.576], [4.052, 0.923, 20.47], [4.781, 4.512, 16.222], [5.693, 9.749, 22.987], [9.197, 4.499, 22.988], [7.45, 6.189, 20.396], [5.549, 7.306, 20.294], [9.216, 4.743, 20.835], [2.377, 3.26, 18.606], [5.718, 2.106, 20.844], [2.191, 3.057, 24.518], [2.108, 4.809, 20.671], [3.944, 3.383, 22.7], [2.449, 1.934, 17.11], [7.312, 4.754, 18.949], [3.843, 6.181, 20.336], [9.133, 2.042, 20.473], [9.192, 0.618, 24.455], [3.944, 8.632, 22.702], [0.443, 0.651, 22.503], [0.473, 2.712, 19.006], [3.959, 9.906, 19.084], [7.442, 5.911, 22.507], [0.499, 10.048, 19.057], [9.348, 8.72, 19.256], [9.194, 3.06, 24.515], [5.691, 5.87, 24.459], [1.808, 4.886, 17.373], [7.444, 1.914, 24.084], [0.418, 6.015, 20.355], [7.442, 8.632, 22.7], [2.192, 0.615, 24.453], [3.942, 1.91, 24.086], [9.058, 3.465, 18.941], [2.223, 10.021, 20.825], [10.06, 5.262, 18.513], [8.538, 6.088, 14.247], [3.67, 0.494, 17.15], [7.362, 1.29, 16.987], [7.575, 7.709, 19.067], [6.46, 2.314, 15.712], [4.235, 2.147, 18.75], [8.09, 7.755, 14.601], [6.216, 8.231, 16.927], [7.868, 8.581, 16.186], [3.785, 8.691, 13.388], [9.87, 5.797, 15.398], [4.183, 6.835, 15.231], [9.378, 7.938, 17.122], [7.819, 10.156, 18.63], [0.296, 6.291, 16.936], [2.341, 2.02, 20.417], [5.845, 3.882, 14.787], [2.224, 7.412, 20.594], [2.398, 9.582, 17.343], [4.066, 10.377, 13.719], [8.87, 2.4, 17.174], [4.234, 3.653, 13.651], [8.043, 6.559, 12.362], [4.143, 0.235, 15.44], [0.66, 7.512, 18.745], [2.172, 8.858, 19.161]]}, "structure_after_r2SCAN": {"cell_angstrom": [10.5, 10.5, 30.0], "elements": "O O O O O O Si O O O O Si O Si O O O O O O Si Si O O O Si O O Si Si O O Si O O O Si Si O O O Si O Si O Si O O O O O Si Si Si O O Si Si O Si O Si O Si O O O Si O O O Si O Hf Hf O O Hf O Hf Hf O O Hf O O Hf O O O O O Hf Hf Hf O O O O O O Hf O Hf O O O Hf O Hf O Hf Hf Hf O O Hf O O O O O O Hf O O O O O O O O Hf O O O Hf Hf O O Hf Hf O O Al Ta Ta O O O O O Ta O O O O O Ta O Ta O O Al O O O O O Ta", "tags": "01110010100100101010101110010100001011001011010001100111001001001101110112221122112222222111111122212222122211122111112121111222112112212122211111111111111111111111111111", "positions_angstrom": [[5.513, 0.102, 5.794], [9.677, 0.572, 10.033], [1.639, 7.498, 11.101], [6.33, 6.971, 10.43], [1.048, 9.253, 6.558], [4.401, 6.578, 8.683], [4.338, 3.539, 9.91], [0.268, 1.223, 5.753], [5.549, 0.519, 12.881], [9.171, 1.807, 7.739], [7.974, 6.078, 5.625], [5.076, 3.559, 12.179], [6.774, 4.021, 6.604], [9.333, 6.546, 8.367], [8.14, 0.405, 12.188], [2.059, 8.61, 8.872], [9.508, 8.773, 11.408], [5.366, 3.629, 8.685], [9.444, 6.557, 9.981], [2.837, 3.448, 9.245], [5.148, 7.66, 9.578], [8.251, 4.642, 6.404], [1.469, 4.822, 11.126], [7.671, 5.048, 14.642], [4.737, 2.39, 11.033], [6.03, 10.327, 8.809], [4.247, 4.987, 6.641], [6.379, 0.112, 10.33], [10.263, 1.562, 8.892], [2.498, 8.69, 10.407], [8.074, 7.434, 7.812], [4.642, 2.486, 6.386], [9.298, 1.867, 6.119], [9.106, 3.44, 5.682], [0.222, 0.398, 12.455], [2.879, 0.58, 6.293], [6.626, 10.386, 11.923], [1.568, 6.172, 12.008], [4.71, 0.629, 8.268], [7.489, 8.835, 5.698], [6.607, 3.682, 12.699], [4.408, 0.924, 6.678], [2.689, 0.77, 13.332], [1.762, 0.772, 12.071], [7.22, 0.104, 7.755], [4.023, 7.188, 13.614], [5.75, 8.758, 8.571], [9.016, 5.047, 7.793], [2.831, 7.26, 6.737], [1.789, 2.242, 11.396], [2.193, 10.15, 10.961], [1.318, 0.357, 6.674], [1.547, 7.996, 7.464], [1.57, 3.398, 10.313], [2.714, 6.263, 13.132], [10.442, 6.4, 12.55], [7.268, 7.373, 6.379], [4.265, 6.544, 7.061], [6.682, 8.791, 12.249], [5.257, 3.793, 7.072], [1.049, 0.831, 8.211], [6.551, 7.227, 12.004], [5.643, 7.14, 6.418], [7.098, 10.354, 6.143], [4.523, 4.707, 11.071], [4.077, 8.359, 10.562], [0.276, 7.023, 7.747], [9.515, 10.426, 11.512], [5.402, 6.578, 12.905], [0.226, 3.009, 9.498], [8.124, 0.929, 5.481], [9.418, 7.179, 11.453], [3.977, 7.456, 18.398], [0.806, 2.04, 23.987], [0.807, 7.295, 23.985], [6.06, 3.193, 24.408], [9.7, 7.394, 20.602], [6.018, 3.64, 19.255], [9.561, 8.444, 24.41], [9.558, 9.88, 22.881], [0.851, 1.198, 20.286], [9.489, 10.131, 20.77], [2.552, 8.442, 24.411], [7.806, 7.296, 23.99], [7.806, 0.791, 22.4], [4.306, 0.79, 22.398], [2.557, 4.629, 22.888], [6.057, 8.444, 24.418], [9.557, 6.002, 24.359], [6.004, 4.946, 20.798], [6.234, 10.115, 20.616], [4.375, 4.832, 18.716], [6.222, 8.924, 18.772], [3.827, 6.129, 16.793], [7.824, 0.953, 20.303], [8.365, 10.433, 15.734], [7.81, 3.517, 22.594], [4.307, 6.042, 22.403], [0.81, 6.033, 22.406], [2.085, 7.176, 16.217], [0.808, 3.508, 22.596], [4.306, 7.293, 23.99], [6.054, 0.753, 24.355], [2.556, 9.878, 22.88], [7.474, 2.285, 18.689], [0.807, 8.757, 22.587], [2.56, 6.0, 24.36], [6.058, 4.633, 22.884], [6.017, 0.339, 17.474], [4.418, 1.025, 20.36], [5.181, 4.681, 16.118], [6.056, 9.881, 22.886], [9.561, 4.631, 22.887], [7.816, 6.272, 20.296], [5.897, 7.399, 20.194], [9.572, 4.853, 20.746], [2.73, 3.311, 18.448], [6.072, 2.217, 20.737], [2.555, 3.19, 24.416], [2.462, 4.93, 20.612], [4.307, 3.516, 22.599], [2.8, 1.98, 16.982], [7.678, 4.834, 18.852], [4.199, 6.269, 20.237], [9.48, 2.15, 20.354], [9.556, 0.75, 24.354], [4.308, 8.764, 22.601], [0.806, 0.784, 22.402], [0.827, 2.777, 18.878], [4.307, 9.97, 19.017], [7.806, 6.043, 22.406], [0.848, 10.144, 18.965], [9.702, 8.811, 19.17], [9.557, 3.192, 24.413], [6.055, 6.002, 24.358], [2.158, 4.95, 17.267], [7.807, 2.047, 23.983], [0.768, 6.105, 20.268], [7.806, 8.764, 22.599], [2.556, 0.748, 24.352], [4.306, 2.043, 23.984], [9.412, 3.524, 18.8], [2.566, 10.14, 20.732], [10.416, 5.327, 18.433], [8.951, 6.09, 14.075], [4.017, 0.533, 17.055], [7.713, 1.332, 16.875], [7.928, 7.814, 19.009], [6.76, 2.382, 15.651], [4.603, 2.214, 18.625], [8.445, 7.74, 14.488], [6.587, 8.229, 16.848], [8.212, 8.598, 16.052], [3.794, 8.718, 13.284], [10.206, 5.827, 15.337], [4.376, 6.977, 15.151], [9.7, 7.984, 17.039], [8.193, 10.266, 18.528], [0.611, 6.359, 16.857], [2.704, 2.12, 20.286], [6.161, 3.939, 14.673], [2.601, 7.527, 20.522], [2.742, 9.641, 17.274], [4.121, 10.388, 13.646], [9.229, 2.432, 17.061], [4.44, 3.637, 13.686], [8.081, 6.588, 12.272], [4.418, 0.21, 15.345], [0.997, 7.601, 18.684], [2.511, 8.95, 19.093]]}, "run_times": ["melt and quench of 2 cells with the learned potential PET-MAD, 64 runs (170 atoms): 2,696 to 5,265 s each on 4 vCPUs (AMD EPYC, Intel Xeon).", "r²SCAN relaxation, 128 runs (170 atoms): 122 to 1,030 s each on 16 vCPUs (AMD EPYC, Intel Xeon).", "HSE06 single point, 4 runs (170 atoms): 577 to 1,175 s each on 16 vCPUs (Intel Xeon)."]}